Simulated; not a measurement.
{"material": "amorphous Zr₅₄La₄₆ oxynitride with 11% N", "nominal_atomic_percent": {"La": 17.18, "N": 6.89, "O": 55.76, "Zr": 20.17}, "how_its_cells_were_made": "The learned potential PET-MAD-S 1.6 cooled 6 melts of about 100 atoms (starting temperature 4100 to 4300 K) at 89 to 95 K/ps, with its pressure corrected to DFT's, to 45% of their starting temperature, and then to 300 K in a few ps. VASP, in r²SCAN+rVV10 without spin, then relaxed each glass's atoms and volume at 0 K. Springs kept the hot anions from pairing. So fast a quench leaves more disorder than a real glass has, and the composition may really crystallise or unmix.", "cell": "Number 5 of 6. One cell's values scatter about the glass's.", "atoms_in_the_cell": {"La": 17, "N": 7, "O": 55, "Zr": 20}, "structure": {"method": "A learned potential's quench, last relaxed in r²SCAN+rVV10 by our DFT code.", "cubic_cell_side_angstrom": 11.274, "positions_angstrom": {"La": [[1.0, 1.11, 4.8], [5.98, 1.71, 9.33], [3.71, 9.84, 3.69], [0.21, 2.48, 1.29], [1.7, 4.97, 3.57], [6.29, 1.64, 4.44], [0.42, 4.91, 6.99], [7.3, 8.08, 3.0], [3.92, 7.44, 1.24], [9.43, 4.51, 3.93], [9.13, 1.34, 6.79], [3.89, 2.88, 1.38], [5.66, 5.07, 3.76], [7.13, 5.82, 11.15], [1.33, 1.78, 8.73], [3.91, 4.89, 9.51], [7.08, 4.91, 7.16]], "N": [[10.59, 0.33, 1.53], [7.36, 0.44, 2.52], [7.8, 0.9, 10.93], [5.0, 11.09, 5.39], [4.4, 9.04, 7.2], [4.94, 5.52, 5.98], [3.25, 6.9, 8.18]], "O": [[11.01, 7.08, 10.65], [3.0, 9.87, 1.3], [6.0, 6.46, 2.01], [2.29, 3.8, 8.06], [8.5, 9.75, 0.83], [6.19, 3.12, 2.38], [5.12, 3.3, 7.74], [4.95, 0.64, 0.33], [3.61, 5.07, 2.29], [1.14, 10.35, 3.28], [9.39, 8.53, 7.64], [4.42, 3.07, 4.57], [8.6, 7.97, 10.14], [5.18, 8.2, 4.68], [0.37, 7.46, 8.0], [9.76, 8.96, 2.98], [3.75, 0.57, 8.9], [5.33, 3.46, 10.8], [10.6, 1.9, 10.36], [7.94, 9.05, 5.12], [7.91, 2.76, 8.34], [5.06, 6.86, 10.79], [9.68, 10.76, 8.83], [7.94, 6.3, 4.62], [0.08, 0.42, 6.98], [7.25, 11.0, 7.41], [2.35, 6.49, 10.83], [8.49, 5.32, 9.21], [11.04, 9.7, 10.98], [9.29, 2.76, 2.43], [3.55, 8.9, 10.15], [9.47, 5.98, 6.92], [5.58, 9.31, 1.89], [8.73, 6.74, 1.47], [6.21, 9.72, 10.03], [11.02, 4.85, 9.5], [10.58, 2.91, 7.8], [7.77, 3.25, 5.31], [10.89, 9.06, 5.59], [2.23, 10.34, 5.55], [1.63, 9.87, 8.47], [2.64, 1.7, 6.47], [9.82, 0.68, 4.61], [0.63, 8.18, 1.76], [1.82, 0.52, 11.16], [10.84, 6.64, 4.47], [2.43, 7.66, 4.17], [6.86, 8.26, 7.73], [2.0, 3.66, 11.11], [2.38, 5.29, 5.76], [0.13, 4.9, 1.75], [5.9, 6.01, 8.75], [1.95, 2.45, 2.79], [0.1, 3.65, 4.9], [8.46, 3.75, 0.04]], "Zr": [[9.72, 0.09, 10.86], [3.52, 10.84, 10.68], [3.71, 7.07, 6.05], [9.31, 7.6, 5.67], [6.64, 10.64, 0.76], [7.72, 2.32, 1.32], [9.39, 3.47, 9.5], [1.93, 7.89, 9.26], [9.29, 11.0, 2.97], [3.5, 10.92, 6.9], [9.81, 6.85, 8.95], [9.92, 8.15, 0.8], [11.16, 9.76, 7.5], [0.53, 8.41, 3.85], [3.69, 3.64, 6.38], [7.89, 9.6, 8.8], [1.0, 10.26, 1.23], [5.12, 7.94, 8.93], [0.78, 5.35, 11.19], [6.14, 9.48, 6.11]]}}, "density": {"method": "The volume that VASP's r²SCAN+rVV10 gave after the learned potential's quench.", "known_error": "It was 4% from the measured density (root mean square) in 45 oxide glasses and dense films.", "g_per_cm3": 5.98}, "thermal_conductivity": {"method": "Calculated by the harmonic theory of Allen and Feldman, in r²SCAN+rVV10 without spin, by our plane-wave PAW DFT code. That relaxed the cell's atoms again at its volume, to 0.003 eV/Å, and found its force constants by perturbation theory, at 500 eV and Γ. They were interpolated to 4×4×4 wavevectors, with the long-ranged forces of the Born charges. A mode's diffusivity sums its couplings to the others by the heat flux, and we gave that sum's delta function a Gaussian's standard deviation of 0.98 meV, which is four spacings of the lower half of the modes. The modes have Bose–Einstein statistics, and the structure is frozen at every temperature. Anharmonicity, the long free paths of sound waves, any electrons' heat and a film's interfaces are left out.", "known_error": "It usually reads low, and it failed its check on films. For about 55 bulk oxide glasses at room temperature, it gave a median 0.8 of the measured value, and 0.65 to 1.1 for eight in ten. About a quarter of those were measured as diffusivities, which we multiplied by our own heat capacities. For 19 oxide and nitride films the median was 0.8 too, but that range was 0.5 to 1.6, and it predicted the changes between one laboratory's films no better than assuming none. In–Zn and In–Ga–Zn oxides read 0.45 to 0.75, and no oxide of Hf or Zr could be checked. Other temperatures are nearly unchecked, and the cold values can be much lower still, as Si₃N₄'s was at 100 K.", "at_300_k_w_per_m_k": 0.831, "along_x_y_and_z_at_300_k_w_per_m_k": [0.874, 0.75, 0.869], "by_temperature_w_per_m_k": {"100 K": 0.423, "150 K": 0.587, "200 K": 0.701, "250 K": 0.778, "300 K": 0.831, "400 K": 0.894, "500 K": 0.928, "600 K": 0.948}}, "dielectric_response": {"method": "Perturbation theory in r²SCAN+rVV10 by our DFT code, on a shifted 2×2×2 mesh, with the ions' part from the harmonic modes at Γ. One soft mode can dominate that part in a cell.", "known_error": "These weren't themselves checked against measurements. In 356 oxide cells both constants were a median 2% above those of a method in VASP, whose static constant erred by about 25% against measured oxides. That one was 1.6 to 1.8 times too high for five of nine films with much La or Zr, and only 0.4 to 0.6 of the four highest measured constants, those of Nb₂O₅, SrTa₂O₆, LaLuO₃ and a bismuth borate.", "electronic_dielectric_constant": 4.83, "static_dielectric_constant": 26.3, "mean_born_charges_e": {"La": 4.24, "N": -3.22, "O": -2.65, "Zr": 4.82}}, "run_times": ["r²SCAN+rVV10 relaxation, perturbation theory with a field and Allen–Feldman sums in our DFT code (99 atoms): 602 s on 16 vCPUs (AMD EPYC)."]}